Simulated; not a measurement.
{"formula": "AgInS2", "space_group": "R-3m", "property": "band gap under pressure", "method": {"name": "r²SCAN, from cells of slightly less and more volume with the shape and atoms relaxed, at 0 K", "program": "dft", "known_error": "In our tests of r²SCAN on nine mostly stiff crystals without moments, the gap's dE/d ln V was on average 1.0 eV from the measured one and its dE/dP 7 meV per GPa, though a soft crystal's error per GPa can be many times that."}, "notes": ["The remaining notes are on the crystal's structure and ground state.", "A crystal with this formula and space group has been made, but this one began from another, predicted structure, and needn't have the same arrangement of atoms.", "r²SCAN puts Cu's and Ag's filled d levels too high, so such a compound's gap is typically 0.6 to 1.1 eV too narrow, and can close."], "caution": "Some of these results are doubtful; see the notes after them.", "structure": {"cell": {"a": 3.852, "c": 22.443}, "sites": [["Ag", "3a", 0, 0, 0], ["In", "3b", 0, 0, 0.5], ["S", "6c", 0, 0, 0.1046]], "relaxed_in": "r²SCAN", "starting_structure": "a calculated one from the Alexandria database"}, "values": {"gap_slope_with_pressure_meV_per_GPa": 48.7, "gap_slope_with_log_volume_eV": -2.75, "least_direct_gap_slope_with_log_volume_eV": -1.95, "hydrostatic_bulk_modulus_GPa": 56.5}, "measured": ["Measured on AgInS2 (chalcopyrite, I-42d): bulk modulus 54.1 GPa."], "ground_state": {"method": "r²SCAN", "program": "dft", "energy_above_hull_meV_per_atom": 43, "band_gap_eV": 1.42, "magnetic_order": "none"}, "notes_on_the_results": {"notes": ["With 2% less and more volume (steps of 0.02 in ln V), and the shape and atoms relaxed, the pressure changes by +1.18 and −1.08 GPa, which is a bulk modulus of 56.5 GPa. Each 1% of volume changes a by 0.46% and c by 0.08%.", "The r²SCAN gap changes by +52 meV when squeezed and by −58 meV when stretched, so dE/d ln V is −2.75 eV and dE/dP is 48.7 meV per GPa.", "The least direct gap changes by +36 meV when squeezed and by −42 meV when stretched, so its dE/d ln V is −1.95 eV and its dE/dP is 34.5 meV per GPa.", "Its elastic constants didn't settle whether the structure is mechanically stable, and these results are for it with its symmetry kept.", "The remaining notes are on the crystal's structure and ground state.", "The crystal lies 43 meV per atom above another structure of this formula, a measured one (COD 1509402) in space group I-42d."]}, "run_times": {"this_property": ["r²SCAN relaxation in a fixed cell, 5 runs (4 atoms, 400 k-points): from 8 s (1 step) to 13 s (3 steps) on 4 vCPUs (AMD EPYC), summing to 50 s.", "r²SCAN single point with band energies, 3 runs (4 atoms, 100 k-points, bands at 48 k-points): 6 to 7 s each on 4 vCPUs (AMD EPYC), summing to 19 s.", "Together these used 4.6 vCPU-minutes."]}}